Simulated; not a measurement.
{"formula": "NbCoRuGa", "space_group": "F-43m", "property": "Bader charges", "method": {"name": "r²SCAN, with Bader's analysis of the density", "program": "our DFT code", "known_error": "In our tests on over 100 crystals, our DFT code's and VASP's mean charges of an element differed by 0.01 e in the median, and by about 0.3 e at most, in perchlorates, where our DFT code's match a calculation with all the electrons."}, "notes": ["A Bader charge is not an oxidation state: in a salt it's usually smaller, and in an alloy it also counts how the atoms share the space.", "Our own script averages the atoms' charges, and gives any maximum of the density on a bond between two like atoms of a non-metal or metalloid to those atoms.", "Electrons between the atoms, as in an electride, count as an atom's unless the density has a maximum there.", "The remaining notes are on the crystal's structure and ground state.", "r²SCAN puts the magnetic metals Cr, Fe and Co too low in energy beside many of their compounds, so one that has been made can seem unstable, most of all where that element is among its competing phases.", "r²SCAN can give a metal moments that are too large, or that the real one lacks, and can choose the wrong order."], "structure": {"cell": {"a": 6.075}, "sites": [["Nb", "4a", 0, 0, 0], ["Co", "4c", 0.25, 0.25, 0.25], ["Ru", "4d", 0.75, 0.75, 0.75], ["Ga", "4b", 0.5, 0.5, 0.5]], "relaxed_in": "r²SCAN", "starting_structure": "a calculated one from the Alexandria database"}, "values": {"mean_charges_e": {"Nb": 1.2, "Co": -0.27, "Ru": -1.09, "Ga": 0.16}, "mean_basin_volumes_Å3": {"Nb": 12.9, "Co": 12.6, "Ru": 17.9, "Ga": 12.7}}, "ground_state": {"method": "r²SCAN", "program": "our DFT code", "energy_above_hull_meV_per_atom": 67, "magnetic_order": "antiferromagnetic"}, "notes_on_the_results": {"notes": ["The remaining notes are on the crystal's structure and ground state.", "The crystal's relaxation began in space group I-4m2 with 4 atoms in the primitive cell, and ended within 0.03 Å of the higher symmetry of space group F-43m."]}, "run_times": {"this_property": ["Our DFT code, r²SCAN single point with Bader charges (8 atoms, 768 k-points, spin-polarised): 3.9 min on 4 vCPUs (Intel Xeon)."]}}